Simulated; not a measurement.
{"formula": "In2TeO6", "space_group": "P321", "property": "point defect", "of": {"defect": "Te on In's site", "site": ["In", "3f", 0.7065, 0, 0.5]}, "method": {"name": "HSE06 supercell at one k-point, with the atoms held where r²SCAN left them after a search in PBEsol, and corrected for its size", "program": "VASP 6.6.1, with our DFT code for the band gap and the permittivities, and pydefect 0.10.1 for the correction"}, "notes": ["Charges from +3 to +1 were calculated, in a supercell of 81 atoms whose images lie 10.2 Å apart. There, at one mean-value k-point, away from Γ, VASP relaxed twelve defect structures with PBEsol, and then, with r²SCAN, the best at each charge that the defect held. A relaxation stops, often at its first step in the second functional, once it is predicted to gain under 4 meV more in the first or 8 meV in the second, and that gain is counted. One that runs out of steps may have up to 50 meV left. The size correction (after Kumagai and Oba) uses a static permittivity of 11.3 to 11.7 by axis. Of two sites it is on the one that is lowest at a charge of +3, by 0.56 eV in PBEsol. Its other charges were started only there, and on another site its levels may differ.", "VASP then ran HSE06 on three of the defect's structures and on the perfect cell, with the atoms held. Those are the states that were stable in r²SCAN or might become so, and the hybrid hasn't tested any other charge. The valence-band top is the perfect cell's highest level, moved by r²SCAN's step from its k-point to the true top, and the gap of 3.1 eV is HSE06's by our DFT code. These values leave out spin–orbit coupling, which hardly changes the ground state's gap.", "Only the nearest neighbours are listed, so longer bonds may be left out.", "The remaining notes are on the crystal's structure and ground state.", "The gap of an oxide of Zn, Cd, In or tetravalent Sn in r²SCAN is often half the real one."], "caution": "Some of these results are doubtful; see the notes after them.", "structure": {"cell": {"a": 8.923, "c": 4.845}, "sites": [["In", "3e", 0.3698, 0, 0], ["In", "3f", 0.7065, 0, 0.5], ["Te", "1a", 0, 0, 0], ["Te", "2d", "1/3", "2/3", 0.4913], ["O", "6g", 0.0864, 0.2059, 0.2194], ["O", "6g", 0.1285, 0.5887, 0.2677], ["O", "6g", 0.2206, 0.46, 0.7148]], "relaxed_in": "r²SCAN", "starting_structure": "a calculated one from the Materials Project"}, "values": {"host_band_gap_eV": 3.09, "stable_charges": null, "transition_levels": [{"charges": "+3/+1", "above_valence_band_eV": 1.84, "below_conduction_band_eV": 1.25}, {"charges": "+1/0", "above_valence_band_eV": null, "below_conduction_band_eV": null}]}, "ground_state": {"method": "r²SCAN", "program": "our DFT code", "energy_above_hull_meV_per_atom": 0, "magnetic_order": "none"}, "notes_on_the_results": {"notes": ["The study in r²SCAN has these doubts. No charge more negative than +1 was calculated. The defect may rearrange again to take more carriers, so which of those are stable isn't known. The hybrid ran only on its structures, so a level beside a charge of 0 isn't settled here either.", "As the Fermi level rises through the gap, the defect's charge seems to go from +3 to +1, then 0. (+3/+1) lies 1.84 eV above the valence-band top and 1.25 eV below the conduction-band bottom. It takes more than one electron at once (negative U), and there the charge +2 lies 0.16 eV higher. (+1/0) is shallow: no supercell had that charge, and a hydrogen-like model with a calculated band mass of 0.24 free-electron masses binds it by roughly 0.025 eV. No negative state was found to be stable in the gap.", "Counting from the valence-band top, the study from r²SCAN's energies, in the same gap, has (+3/+1) at 1.90 eV; (+1/0) shallow, about 0.025 eV from the conduction-band bottom by a hydrogen-like model. Not all of that study's levels are settled.", "At a charge of +3, it has 6 O at 1.92 to 1.99 Å, where In had 6 O at 2.11 to 2.21 Å. At a charge of +1, it has 6 O at 2.14 Å, where In had 6 O at 2.11 to 2.21 Å.", "No run was made at a charge of 0, so a deeper state there isn't ruled out. No run was made at a negative charge, since the search stops where PBEsol shows no level of the defect's own for more electrons, so such a state isn't ruled out. No search was made for a distortion that traps its electron on the host's atoms, and one so light is taken to stay free.", "HSE06 often makes so wide a gap too narrow, by a few tenths of an eV or, in the widest, by over 2 eV, so levels may lie further from one edge or both than is given, and one just inside the true gap may be missed.", "The remaining notes are on the crystal's structure and ground state.", "An estimate puts this formula's other structure higher. It rests on a stored DFT result in our DFT code's r²SCAN+rVV10, shifted by a fit to the scale of our DFT code's r²SCAN. Only the shift depends on a structure that a learned potential relaxed."], "on_the_method": {"known_error": "This sort of defect wasn't checked systematically, but donors' levels deeper than 0.1 eV were 0.3 eV from measured ones on average, and anion vacancies' 0.5 eV."}}, "run_times": {"this_property": ["Our DFT code, r²SCAN single point (27 atoms, 36 k-points): 20 s on 4 vCPUs (Intel Xeon 6975P-C).", "Our DFT code, HSE06 single point with band energies (27 atoms, 36 k-points, bands at 1 k-point): 66 s on 16 vCPUs (AMD EPYC).", "Our DFT code, r²SCAN single point with band energies (27 atoms, 72 k-points, bands at 4 k-points): 27 s on 4 vCPUs (Intel Xeon 6975P-C).", "Our DFT code, r²SCAN DFPT Γ-point phonons, permittivity and Born charges with their ground state (27 atoms, 45 k-points, further k-points of its own for the field's response): 2.2 min on 16 vCPUs (AMD EPYC).", "pydefect, finite-size charge corrections, 18 runs: 1 to 4 s each on 4 vCPUs, summing to 39 s.", "Its runs, timed or not, include those on the perfect crystal, and the semilocal search for the defect's structures."]}}